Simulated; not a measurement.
{"formula": "BaSeO4", "space_group": "Pnma", "property": "elastic stiffness", "method": {"name": "r²SCAN, from the stresses under small strains with the atoms relaxed, at 0 K", "program": "dft", "known_error": "In our tests of r²SCAN on semiconductors and insulators without moments, the bulk modulus was typically 6% from the measured one (167 crystals), and the shear modulus 4%, mostly too high (57)."}, "notes": ["The remaining notes are on the crystal's structure and ground state.", "The gap in r²SCAN is typically 20 to 30% too narrow, by our tests."], "caution": "Some of these results are doubtful; see the notes after them.", "values": {"bulk_modulus_GPa": null, "shear_modulus_GPa": null, "young_modulus_GPa": null, "poisson_ratio": null, "elastically_stable": null, "elastic_constants_GPa": null, "density_g_per_cm3": 4.9}, "structure": {"cell": {"a": 9.043, "b": 5.694, "c": 7.383}, "sites": [["Ba", "4c", 0.1819, 0.25, 0.1583], ["Se", "4c", 0.0649, 0.25, 0.6847], ["O", "4c", 0.2022, 0.25, 0.5388], ["O", "4c", 0.4018, 0.25, 0.911], ["O", "8d", 0.0808, 0.0158, 0.8157]], "relaxed_in": "r²SCAN", "starting_structure": "a measured one from the Crystallography Open Database"}, "ground_state": {"method": "r²SCAN", "program": "dft", "energy_above_hull_meV_per_atom": 0, "magnetic_order": "none"}, "notes_on_the_results": {"notes": ["A strain of about 1% moves atoms by up to 0.21 Å, too far for the stresses to be taken as linear in it, so there are no reliable elastic constants. The crystal is very soft along that motion, or unstable. Atoms of the site O2, counting that element's sites in the structure's order, move furthest, one of them roughly along [02−1], under the strain ε₁ = +1%, ε₄ = +1.5% (x along a and y in the plane of a and b).", "A linear fit to the stresses all the same gives, in GPa, C₁₁ = 82.9, C₁₂ = 42.6, C₁₃ = 33.5, C₂₂ = 74.4, C₂₃ = 24.7, C₃₃ = 100, C₄₄ = −3.9, C₅₅ = 30.1, C₆₆ = 18.4 (atoms relaxed under strains of about 1%, x along a and y in the plane of a and b). By those the crystal would be mechanically unstable. These numbers may be far off, and don't count as results."]}, "run_times": {"this_property": ["r²SCAN relaxation in a fixed cell for the elastic constants, 6 runs (24 atoms, 48 k-points): from 22 s to 42 s (both of those: 6 steps) on 16 vCPUs, summing to 2.8 min."]}}